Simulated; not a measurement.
{"formula": "MnAuAl", "space_group": "P6_3/mmc", "property": "altermagnetism and spin splitting", "method": {"name": "r²SCAN", "program": "dft", "known_error": "Its classing of a given order agreed with a second analysis for all 137 antiferromagnets in our tests, so it is as sure as the calculated order and structure."}, "notes": ["The values leave out spin–orbit coupling.", "The remaining notes are on the crystal's structure and ground state.", "r²SCAN can give a metal moments that are too large, or that the real one lacks, and can choose the wrong order.", "r²SCAN's large moments on Mn made several metals' volumes over 5% too large in our tests."], "caution": "The crystal's structure or ground state is in some doubt; see the notes after the results.", "structure": {"cell": {"a": 4.4, "c": 5.673}, "sites": [["Mn", "2a", 0, 0, 0], ["Au", "2c", "1/3", "2/3", 0.25], ["Al", "2d", "1/3", "2/3", 0.75]], "relaxed_in": "r²SCAN", "starting_structure": "a calculated one from the Alexandria database"}, "values": {"is_altermagnet": false, "largest_spin_moment_within_a_sphere_μB": 4.01, "best_other_order_less_best_altermagnet_meV_per_magnetic_atom": -82}, "ground_state": {"method": "r²SCAN", "program": "dft", "energy_above_hull_meV_per_atom": 9, "magnetic_order": "antiferromagnetic"}, "notes_on_the_results": {"notes": ["In the calculated order, spins are parallel out to 2.84 Å, and opposed in 2/3 of the Mn–Mn pairs at 4.40 Å and in 2/3 at 5.24 Å. The real crystal's pattern can be another.", "It isn't an altermagnet, since a translation takes one spin's atoms to the other's, which makes the two spins' bands the same at every k-point. Of the orders that were searched, the best altermagnet lies 82 meV per Mn higher. That compares the best order of each sort on the structure and k-points of the search's rougher runs, and so leaves out what each gains by relaxing.", "The remaining notes are on the crystal's structure and ground state.", "In its magnetic order, a distortion strains the crystal by up to 0.2% and shifts atoms by up to 0.01 Å, which is averaged out in the structure that is given."]}}